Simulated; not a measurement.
{"formula": "Zr2TaRu5Si2", "space_group": "P4/mbm", "property": "dilute substitutional solute", "of": {"solute": "As"}, "method": {"name": "r²SCAN supercell, relaxed in a fixed cell and corrected for its strain", "program": "dft", "known_error": "In pure non-magnetic metals, plain r²SCAN missed 22 measured heats of solution by 0.13 eV on average and up to 0.5, 32 changes of volume by 0.6 Å³ and up to 3.8, with transition metals' the worst, and 18 bindings with a vacancy by 0.07 eV and up to 0.2, and all three heats at saturation were 0.3 to 0.7 eV too high; no compound was checked."}, "notes": ["One atom of As took the place of one of Si or Ta or Ru or Zr in a supercell of 60 atoms that repeats every 9.7 Å, and the atoms were relaxed in the fixed cell. Each of five unlike sites was calculated.", "An element's sites are numbered in the order in which the structure lists them.", "The values leave out spin–orbit coupling."], "values": {"replaces": "Si", "heat_of_solution_from_its_element_eV": -0.47, "chemical_potential_of_the_replaced_atom_for_that_heat_from_its_element_eV": -1.73, "heat_of_solution_at_saturation_eV": 1.1, "change_of_volume_Å3_per_solute_atom": 3.5}, "structure": {"cell": {"a": 9.71, "c": 3.272}, "sites": [["Zr", "4g", 0.1734, 0.6734, 0], ["Ta", "2a", 0, 0, 0], ["Ru", "2c", 0, 0.5, 0.5], ["Ru", "8j", 0.0701, 0.2088, 0.5], ["Si", "4g", 0.3757, 0.8757, 0]], "relaxed_in": "r²SCAN", "starting_structure": "a calculated one from the Alexandria database"}, "ground_state": {"method": "r²SCAN", "program": "dft", "energy_above_hull_meV_per_atom": 0, "magnetic_order": "none"}, "notes_on_the_results": {"notes": ["Its heat of solution on Si is −0.47 eV, counted from black As (space group Cmce, not its usual form), so dissolving it gives off heat. That is for the growth of the host that favours the solute most, with a chemical potential, counted from the element at 0 K, of −1.73 eV for Si, in equilibrium with solid Ta₃Ru₅ (structure by analogy) and solid Zr₃Ru₅Si₂ from Alexandria. The heat would be −0.26 eV on Ta, 1.84 eV on Ru2, 1.94 eV on Zr and 3.54 eV on Ru1, in the growth that favours each. So those differences needn't be site preferences. The As prefers the site of Si to that of Ta by 0.40 eV where the host is grown poorest in Si, the site of Si to that of Ta by 0.01 eV where it is poorest in Ta, the site of Si to that of Ta by 0.67 eV where it is poorest in Ru, and the site of Ta to that of Si by 0.12 eV where it is poorest in Zr. At saturation the heat on Si is 1.10 eV, with chemical potentials, counted from the elements at 0 K, of −1.57 eV for As and −1.73 eV for Si, in equilibrium with solid Ta₃Ru₅ (structure by analogy), solid Ta₂Ru₅Si (structure by analogy), solid Zr₃Ru₅Si₂ from Alexandria and solid Zr₃Ru₃SiAs₂ from our own calculations. That heat depends on how stable solid Ta₃Ru₅, solid Ta₂Ru₅Si, solid Zr₃Ru₅Si₂ and solid Zr₃Ru₃SiAs₂ really are, for which only a predicted structure was used. The higher the heat at saturation, the less dissolves.", "With the As on Si, relaxing moves the nearest atoms: 6 Ru by 0.07 Å outwards on average; 1 Zr by 0.04 Å inwards. The As ends 0.15 Å off the site, and as nearest neighbours has 6 Ru at 2.40 to 2.45 Å and 3 Zr at 2.87 Å. By the cell's stress and the host's bulk modulus, each atom of As would swell the crystal by 3.5 Å³, or 23% of a mean atom's volume. The As itself has next to no moment. The cell has a net moment of 1.56 μB. The heat is that of this magnetic state, though a real metal may screen such moments, and the functional may overstate them.", "On Ta the As would change the volume by −4.0 Å³, and has 8 Ru at 2.67 Å. On Ru2 it would change the volume by +5.9 Å³, ends 0.92 Å off the site, and has 2 Ru at 2.47 to 2.74 Å, 2 Si at 2.58 Å, 2 Ta at 2.60 Å and 2 Zr at 2.64 Å. On Zr it would change the volume by +0.4 Å³, and has 3 Si at 2.62 to 3.27 Å, 10 Ru at 2.69 to 3.35 Å and 2 Zr at 3.18 Å. On Ru1 it would change the volume by +4.4 Å³, and has 4 Si at 2.42 Å, 4 Ru at 2.88 Å and 4 Zr at 2.89 Å.", "No site between the atoms was calculated. Each cell was relaxed again after the As had been pushed 0.3 Å off its place, so that no symmetry could hold it. That gained no more than 0.02 eV. A lower form may still have been missed. Zero-point motion and the entropy of vibrations are left out."]}, "run_times": {"this_property": ["Choice of a supercell: 4 s on 16 vCPUs (AMD EPYC).", "r²SCAN single point, 14 runs: from 8 s (20 atoms, 450 k-points) to 15 min (60 atoms, 150 k-points, spin-polarised) on 16 vCPUs, summing to 53 min.", "r²SCAN relaxation in a fixed cell, 19 runs (60 atoms, 3×3×3 k-mesh): from 25 s (5 steps) to 8.0 min (spin-polarised, 6 steps) on 16 vCPUs, summing to 50 min.", "Together these used 27 vCPU-hours.", "Its runs, timed or not, include those on the perfect crystal, but not any shared ones behind its elements' energies and its competing phases."]}}